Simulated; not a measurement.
{"formula": "Ba2PdAuAl4", "space_group": "Amm2", "property": "orbital make-up of the electronic states", "method": {"name": "r²SCAN, with Löwdin's projections of the states", "program": "our DFT code", "known_error": "In our tests on 61 crystals, our DFT code and VASP agreed within 0.05 eV on a centre and 1 point on a share nine times in ten, but another choice of orbitals often changes a share by 10 to 60% of itself, and typically moves a centre by 0.1 eV, or by 0.3 for an early metal's d and 0.7 for a metal's p."}, "notes": ["Our DFT code projects the states on free atoms' orbitals, made orthogonal by Löwdin's method, and our own script averages over energy, so counts and shares are approximate.", "A shell's centre is the mean energy of the middle 80% of its filled states, over all its element's atoms, and its marks are the means around their 10% and 90% points. Its count includes its share of the bonds, so a formally empty shell has one too.", "Energies are from the Fermi level, and states are counted down to −12 eV, or −17 for Ba 5p and Al 3p. A shell may have gaps between its marks, so its centre is a mean and needn't be a level. Weight in a distant band can pull a mark far out, and the centre too.", "Densities of states are of both spins, and are converged to about 5%, except beside narrow peaks and in dips. Those at the Fermi level are averaged over about 0.1 eV, so beside a steep edge they take in its tail.", "The rest of the states lies in shells that aren't named, such as most elements' outer s, or in no orbital, as between the atoms. Most metals' empty p shells aren't projected on, so their neighbours' counts and shares take in part of that weight.", "The empty d shell of Ba is projected on for the shares, and not for the counts.", "The d shell of Ba is wide enough to take in part of the neighbours' states, so its weight at the Fermi level can be too high.", "These states are calculated without spin–orbit coupling, which would split Au 5d and Ba 5p."], "structure": {"cell": {"a": 7.456, "b": 4.303, "c": 12.508}, "sites": [["Ba", "2a", 0, 0, 0], ["Ba", "2b", 0.5, 0, 0.0843], ["Pd", "2a", 0, 0, 0.2655], ["Au", "2b", 0.5, 0, 0.8138], ["Al", "4c", 0.1821, 0, 0.7286], ["Al", "4c", 0.3084, 0, 0.354]], "relaxed_in": "r²SCAN", "starting_structure": "a calculated one from the Open Quantum Materials Database"}, "values": {"filled_shells": {"Ba 5p": {"electrons_per_atom": 6.0, "centre_eV": -13.91, "lower_mark_eV": -14.3, "upper_mark_eV": -13.5}, "Pd 4d": {"electrons_per_atom": 9.4, "centre_eV": -3.79, "lower_mark_eV": -5.0, "upper_mark_eV": -2.5}, "Au 5d": {"electrons_per_atom": 9.6, "centre_eV": -5.69, "lower_mark_eV": -6.7, "upper_mark_eV": -4.5}, "Al 3p": {"electrons_per_atom": 2.5, "centre_eV": -2.65, "lower_mark_eV": -7.1, "upper_mark_eV": -0.4}}, "states_at_the_fermi_level_per_eV_per_atom": 0.49, "mean_states_per_eV_per_atom_in_ranges_from_the_fermi_level": {"−1.5 to 0 eV": 0.53, "−0.3 to 0 eV": 0.49, "0 to 0.3 eV": 0.47, "0 to 1.5 eV": 0.39}, "shares_at_the_fermi_level_percent": {"Al 3p": 47, "Ba 5d": 33, "Pd 4d": 4, "Au 5d": 2, "the rest": 13}, "states_at_the_fermi_level_per_eV_per_atom_of_its_element": {"Ba 5d": 0.65, "Pd 4d": 0.16, "Au 5d": 0.083, "Al 3p": 0.46}}, "ground_state": {"method": "r²SCAN", "program": "our DFT code", "energy_above_hull_meV_per_atom": 11, "magnetic_order": "none"}, "notes_on_the_results": {"notes": ["Within 1.5 eV of the Fermi level the density of states, per eV and atom and averaged over about 0.1 eV, is highest (0.70) at −1.05 eV. It stays above half of that from −1.93 to +0.68 eV, which reaches beyond those 1.5 eV. Within 1.5 eV of the Fermi level it is lowest (0.30) at +0.90 eV."]}, "run_times": {"this_property": ["Our DFT code, r²SCAN single point with density of states, 2 runs (8 atoms, 405 k-points, 2,304-point k-mesh for the density of states): 40 to 45 s each on 16 vCPUs (AMD EPYC).", "Of these, the runs added for the analysis of the shells (methods run: r²SCAN) used 11 vCPU-minutes.", "Of these, the runs added for the analysis of the Fermi level (methods run: r²SCAN) used 12 vCPU-minutes.", "A calculation may also rest on runs that weren't added for it."]}}